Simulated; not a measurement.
{"subject": "A step of wet etching: the Si–N bond of SiF₂–NH in the ring SiF₂NH(SiH₂NH)₂, attacked in water by HF₂⁻, with 3 further water molecules", "context": "The cluster is a free molecule that stands for one site of silicon nitride, with no lattice to hold it. The etchant is met in buffered and dilute HF. Clusters and etchants are crossed systematically, so this needn't be a workable etch, and one step's rate isn't a film's etch rate.", "cluster_smiles": "F[Si:1]1(F)N[SiH2]N[SiH2][NH:2]1", "etchant_smiles": "[F-:3].F", "numbered_atoms": "1 is the centre, 2 leaves it, and 3 or an atom like it attacks. Protons on N, O, S and halogens are free to move, so the names are of the starting forms.", "total_charge": -1, "method": {"search": "A learned potential (OrbMol-v2), with a correction for the solvent that we fitted to DFT, searched at random for the complexes, intermediates and saddles, with protons passing directly or by way of the other molecules. It kept only paths on which the named etchant breaks the named bond, though a water may bind the centre too, and which leave the cluster's other bonds whole. So an attack by another of the molecules, on another bond or on a capping group may be faster. Most of that search ran on a quicker network that we taught to copy the potential, which then refined the lowest. All structures are closed shells, so no path by way of radicals, or of the solid's own electrons and holes, was searched.", "structures_and_vibrations": "B3LYP-D4 in PySCF, in a C-PCM continuum of water with SMD's radii (but at least 2 Å for metals), then converged the lowest candidates, followed each saddle downhill to both its ends by relaxations in short steps, and gave the vibrations, by differences of its forces. Its basis is def2-SVP on H to F, and def2-TZVP on heavier atoms without the main groups' f functions, with diffuse functions on N, chalcogens and halogens. Every structure, vibration and energy here is from DFT or beyond. ", "energies": "Final energies are single points by PySCF, in the def2-TZVPD basis with density fitting, in SMD's continuum of water at 25 °C, with SMD18's radii for Br and I and at least 2 Å for each metal. Elements past Kr have def2's scalar-relativistic core potentials, and there is no other relativity, no spin–orbit coupling and no counterpoise correction. The second continuum is C-PCM, with 1.2 times the van der Waals radii (1.32 Å for H, and at least 2.4 Å for metals) and no surface tensions. The values in a vacuum are on the same structures. There most ions with two or more negative charges don't bind their last electrons, which only the basis holds in. CCSD(T) is a composite estimate of its basis limit in a vacuum, with ωB97M-V's solvation energy added: Hartree–Fock in quadruple zeta, MP2's correlation extrapolated from triple and quadruple zeta (both by PySCF), and Psi4's DLPNO-CCSD(T) less its local MP2 in triple zeta, with its normal cut-offs, but for a tight one on pairs and looser ones on triples. The bases are jun-cc-pV(n+d)Z for H, B to F and Al to Cl, cc-pwCVnZ for the d block, and aug-cc-pwCVnZ less its highest diffuse shell for the heavier p block, with core potentials from Cu on. The d block's outer cores and the heavier p block's d shells are correlated, and other cores are frozen. On 14 small reactions of ours, the local approximation was 0.014 eV (0.6% of their mean size) from canonical CCSD(T) on average, and at most 0.04 eV (3%), and bound every complex a little too weakly.", "charges_and_bond_orders": "Charges, Wiberg's bond orders (both in intrinsic atomic orbitals) and frontier levels are ωB97M-V's in SMD. Atoms are numbered by their lines in that point's own structure, and angles are in degrees.", "free_energies": "A free energy adds to each method's energy the zero-point and thermal terms of a rigid rotor and harmonic oscillator, with Grimme's free-rotor entropy for soft modes, at 1 mol/L. Each state is the lowest arrangement that was found for it, with no symmetry number or entropy of conformers, so values are for one bond. Changes of conformer and of hydrogen bonds, the moves of protons away from an intermediate's centre or within the reactants' and products' complexes, and a metal's uptake of water are all taken to be fast.", "barriers_and_rates": "The barrier is the largest rise in free energy along the path, from the separate reactants, their complex, or any intermediate that is reached before that rise's top. B3LYP-D4, with estimated thermal terms, judges which minima off the path are so reached. But where such a minimum seemed deep enough to raise the barrier, and its way in lay within about 30 kJ/mol of that top, ωB97M-V at 25 °C settles it for all methods. Every method's barrier is along the path that is lowest by ωB97M-V, which needn't be its own lowest. Rates are Eyring's, with no tunnelling or recrossing. The continuum is that of pure water at 25 °C at every temperature, which is a rough stand-in for a hot or concentrated bath, and its own entropy is counted in the energy. Bringing molecules together costs a gas's entropy here, so a barrier from the separate reactants probably grows too fast with temperature, by roughly 15 kJ/mol in 100 K, and these rates give no reliable activation energy."}, "known_errors": "These calculations missed their check against measurements, in every method. On 31 measured rates of molecules in water, ωB97M-V's barriers are 13 kJ/mol (17%) off on average, which is over a hundredfold in rate. It orders 49 of 53 clearly different pairs of molecules' rates rightly, but its differences are about as far off as the measured ones are large. Against 19 etch rates of Si, Ge and their compounds, each taken as one site's barrier, it's 27 kJ/mol (30%) off, and orders only 16 of 21 clear pairs rightly, so it doesn't predict selectivities. Its 22 activation energies are 30 kJ/mol (51%) too low on average. No molecule tested an oxidation, fluoride's attack on Si, or any bond of Si or Ge but Si–O, and nothing tested HfO₂, ZrO₂, a low-k film or any III–V compound but AlN. For Si–N bonds, ωB97M-V's barriers are 38 kJ/mol (40%) too low on average against six etch rates of silicon nitride, and they wrongly make it faster than silica in dilute HF. In our own tests, three new searches in place of the one, with an earlier and less thorough way of following them up, moved 102 barriers by 4 kJ/mol (6%) on average, 13 of them by over 10, and by at most 26. Converging and vibrating the structures again in a triple-zeta basis on every atom moved 21 smaller cases' barriers by 1.2 kJ/mol (1.4%) on average, and by at most 4. The forces leave out the grid's response. Adding it, on a finer grid, moved 34 structures' free energies by 0.3 kJ/mol on average (0.4% of a typical barrier), and by at most 3.", "separate_reactants": {"about": "The zero of every level is the cluster alone at 1 mol/L, and the etchant together with its waters at 1 mol/L, each in the continuum. The etchant's waters are arranged as in a further search, for forms with fewer hydrogen bonds, whose softer vibrations lower the free energy. ", "cluster": {"centre": "Si2", "centre's_charge": 1.97, "centre's_neighbours": [{"atoms": "Si2–N8", "group": "NH(Si), which leaves", "length_ang": 1.686, "bond_order": 0.83, "charge": -1.22, "hydrogen_bonds_accepted": 0}, {"atoms": "Si2–F1", "group": "F", "length_ang": 1.616, "bond_order": 0.62, "charge": -0.58, "hydrogen_bonds_accepted": 0, "angle_from_the_leaving_atom": 112}, {"atoms": "Si2–F3", "group": "F", "length_ang": 1.614, "bond_order": 0.63, "charge": -0.58, "hydrogen_bonds_accepted": 0, "angle_from_the_leaving_atom": 110}, {"atoms": "Si2–N4", "group": "NH(Si)", "length_ang": 1.685, "bond_order": 0.83, "charge": -1.22, "hydrogen_bonds_accepted": 0, "angle_from_the_leaving_atom": 111}], "highest_filled_eV": -9.753, "lowest_empty_eV": 0.739, "imaginary_modes_counted_as_real_per_cm": ["31i", "10i"]}, "etchant_with_its_waters": {"molecules": "HF₂⁻ + 3 H₂O", "highest_filled_eV": -11.33, "imaginary_modes_counted_as_real_per_cm": ["52i"]}}, "mechanism": "associative: the centre takes a new group, and the bond breaks afterwards", "lowest_path_found": [{"point": "the reactants' complex", "molecules": "Si₃H₇N₃F₂ + HF₂⁻ + 3 H₂O", "free_energy_at_25_C_kJ_per_mol": {"ωB97M-V": 36.7, "PBE0-D3(BJ)": 33.6, "r²SCAN-D4": 29.5, "LC-ωPBE-D3(BJ)": 40.6, "ωB97M-V in C-PCM": 35.6}, "energy_without_thermal_terms_by_ωB97M-V_kJ_per_mol": -35.1, "centre": "Si2", "centre's_charge": 1.95, "centre's_neighbours": [{"atoms": "Si2–N8", "group": "NH(Si), which leaves", "length_ang": 1.681, "bond_order": 0.84, "charge": -1.22, "hydrogen_bonds_accepted": 0}, {"atoms": "Si2–F1", "group": "F", "length_ang": 1.612, "bond_order": 0.63, "charge": -0.58, "hydrogen_bonds_accepted": 0, "angle_from_the_leaving_atom": 109}, {"atoms": "Si2–F3", "group": "F", "length_ang": 1.624, "bond_order": 0.6, "charge": -0.57, "hydrogen_bonds_accepted": 1, "angle_from_the_leaving_atom": 114}, {"atoms": "Si2–N4", "group": "NH(Si)", "length_ang": 1.685, "bond_order": 0.84, "charge": -1.21, "hydrogen_bonds_accepted": 0, "angle_from_the_leaving_atom": 111}]}, {"point": "saddle 1", "what": "Between the two ends of its descents, Si2–F10 forms and H21 moves from F10 to F9.", "unstable_mode_per_cm": "125i", "that_mode_mostly_changes": ["Si2–F10"], "free_energy_at_25_C_kJ_per_mol": {"ωB97M-V": 51.3, "PBE0-D3(BJ)": 59.8, "r²SCAN-D4": 47.0, "LC-ωPBE-D3(BJ)": 61.9, "ωB97M-V in C-PCM": 52.2}, "energy_without_thermal_terms_by_ωB97M-V_kJ_per_mol": -30.2, "centre": "Si2", "centre's_charge": 1.93, "centre's_neighbours": [{"atoms": "Si2–N8", "group": "NH(Si), which leaves", "length_ang": 1.716, "bond_order": 0.77, "charge": -1.19, "hydrogen_bonds_accepted": 1}, {"atoms": "Si2–F1", "group": "F", "length_ang": 1.631, "bond_order": 0.6, "charge": -0.6, "hydrogen_bonds_accepted": 0, "angle_from_the_leaving_atom": 104}, {"atoms": "Si2–F3", "group": "F", "length_ang": 1.614, "bond_order": 0.62, "charge": -0.58, "hydrogen_bonds_accepted": 0, "angle_from_the_leaving_atom": 114}, {"atoms": "Si2–N4", "group": "NH(Si)", "length_ang": 1.696, "bond_order": 0.81, "charge": -1.21, "hydrogen_bonds_accepted": 0, "angle_from_the_leaving_atom": 116}, {"atoms": "Si2–F10", "group": "F", "length_ang": 2.415, "bond_order": 0.11, "charge": -0.59, "hydrogen_bonds_accepted": 1, "angle_from_the_leaving_atom": 76}], "other_changing_bonds": [{"atoms": "F9–H21", "length_ang": 1.083, "bond_order": 0.47}, {"atoms": "F10–H21", "length_ang": 1.21, "bond_order": 0.35}]}, {"point": "intermediate 1", "what": "an adduct", "molecules": "Si₃H₇N₃F₃⁻ + HF + 3 H₂O", "free_energy_at_25_C_kJ_per_mol": {"ωB97M-V": 25.4, "PBE0-D3(BJ)": 28.5, "r²SCAN-D4": 17.6, "LC-ωPBE-D3(BJ)": 31.8, "ωB97M-V in C-PCM": 24.5}, "energy_without_thermal_terms_by_ωB97M-V_kJ_per_mol": -61.2, "centre": "Si2", "centre's_charge": 1.9, "centre's_neighbours": [{"atoms": "Si2–N8", "group": "NH(Si), which leaves", "length_ang": 1.757, "bond_order": 0.69, "charge": -1.17, "hydrogen_bonds_accepted": 1}, {"atoms": "Si2–F1", "group": "F", "length_ang": 1.718, "bond_order": 0.49, "charge": -0.62, "hydrogen_bonds_accepted": 1, "angle_from_the_leaving_atom": 93}, {"atoms": "Si2–F3", "group": "F", "length_ang": 1.644, "bond_order": 0.6, "charge": -0.59, "hydrogen_bonds_accepted": 0, "angle_from_the_leaving_atom": 120}, {"atoms": "Si2–N4", "group": "NH(Si)", "length_ang": 1.73, "bond_order": 0.76, "charge": -1.19, "hydrogen_bonds_accepted": 0, "angle_from_the_leaving_atom": 116}, {"atoms": "Si2–F9", "group": "F", "length_ang": 1.768, "bond_order": 0.42, "charge": -0.61, "hydrogen_bonds_accepted": 1, "angle_from_the_leaving_atom": 88}]}, {"point": "saddle 2", "what": "Between the two ends of its descents, Si2–O12 forms and H20 moves from F10 to N8.", "unstable_mode_per_cm": "87i", "that_mode_mostly_changes": ["Si2–O12"], "free_energy_at_25_C_kJ_per_mol": {"ωB97M-V": 68.7, "PBE0-D3(BJ)": 75.7, "r²SCAN-D4": 60.9, "LC-ωPBE-D3(BJ)": 76.7, "ωB97M-V in C-PCM": 66.2}, "energy_without_thermal_terms_by_ωB97M-V_kJ_per_mol": -17.0, "centre": "Si2", "centre's_charge": 1.9, "centre's_neighbours": [{"atoms": "Si2–N8", "group": "NH(Si), which leaves", "length_ang": 1.803, "bond_order": 0.61, "charge": -1.12, "hydrogen_bonds_accepted": 1}, {"atoms": "Si2–F1", "group": "F", "length_ang": 1.724, "bond_order": 0.47, "charge": -0.6, "hydrogen_bonds_accepted": 1, "angle_from_the_leaving_atom": 98}, {"atoms": "Si2–F3", "group": "F", "length_ang": 1.678, "bond_order": 0.54, "charge": -0.63, "hydrogen_bonds_accepted": 0, "angle_from_the_leaving_atom": 101}, {"atoms": "Si2–N4", "group": "NH(Si)", "length_ang": 1.786, "bond_order": 0.67, "charge": -1.16, "hydrogen_bonds_accepted": 1, "angle_from_the_leaving_atom": 101}, {"atoms": "Si2–F9", "group": "F", "length_ang": 1.675, "bond_order": 0.56, "charge": -0.62, "hydrogen_bonds_accepted": 0, "angle_from_the_leaving_atom": 98}, {"atoms": "Si2–O12", "group": "OH₂", "length_ang": 2.654, "bond_order": 0.12, "charge": -0.79, "hydrogen_bonds_accepted": 0, "angle_from_the_leaving_atom": 172}], "other_changing_bonds": [{"atoms": "N8–H20", "length_ang": 1.435, "bond_order": 0.31}, {"atoms": "F10–H20", "length_ang": 1.053, "bond_order": 0.5}]}, {"point": "intermediate 2", "what": "an adduct", "molecules": "Si₃H₁₀N₃OF₃ + F⁻ + 2 H₂O", "free_energy_at_25_C_kJ_per_mol": {"ωB97M-V": 3.9, "PBE0-D3(BJ)": 13.1, "r²SCAN-D4": -3.5, "LC-ωPBE-D3(BJ)": 8.0, "ωB97M-V in C-PCM": 2.6}, "energy_without_thermal_terms_by_ωB97M-V_kJ_per_mol": -85.1, "centre": "Si2", "centre's_charge": 1.89, "centre's_neighbours": [{"atoms": "Si2–N8", "group": "NH₂(Si), which leaves", "length_ang": 1.997, "bond_order": 0.42, "charge": -0.94, "hydrogen_bonds_accepted": 0}, {"atoms": "Si2–F1", "group": "F", "length_ang": 1.704, "bond_order": 0.5, "charge": -0.65, "hydrogen_bonds_accepted": 0, "angle_from_the_leaving_atom": 88}, {"atoms": "Si2–F3", "group": "F", "length_ang": 1.712, "bond_order": 0.51, "charge": -0.65, "hydrogen_bonds_accepted": 0, "angle_from_the_leaving_atom": 86}, {"atoms": "Si2–N4", "group": "NH(Si)", "length_ang": 1.788, "bond_order": 0.63, "charge": -1.2, "hydrogen_bonds_accepted": 0, "angle_from_the_leaving_atom": 95}, {"atoms": "Si2–F9", "group": "F", "length_ang": 1.727, "bond_order": 0.46, "charge": -0.62, "hydrogen_bonds_accepted": 1, "angle_from_the_leaving_atom": 86}, {"atoms": "Si2–O12", "group": "OH₂", "length_ang": 1.815, "bond_order": 0.48, "charge": -0.75, "hydrogen_bonds_accepted": 0, "angle_from_the_leaving_atom": 172}]}, {"point": "saddle 3", "what": "Between the two ends of its descents, Si2–N8 breaks and H24 moves from O12 to F10.", "unstable_mode_per_cm": "105i", "that_mode_mostly_changes": ["Si2–N8"], "free_energy_at_25_C_kJ_per_mol": {"ωB97M-V": 16.2, "PBE0-D3(BJ)": 25.2, "r²SCAN-D4": 8.7, "LC-ωPBE-D3(BJ)": 26.8, "ωB97M-V in C-PCM": 13.7}, "energy_without_thermal_terms_by_ωB97M-V_kJ_per_mol": -76.2, "centre": "Si2", "centre's_charge": 1.93, "centre's_neighbours": [{"atoms": "Si2–N8", "group": "NH₂(Si), which leaves", "length_ang": 2.594, "bond_order": 0.14, "charge": -0.99, "hydrogen_bonds_accepted": 0}, {"atoms": "Si2–F1", "group": "F", "length_ang": 1.695, "bond_order": 0.51, "charge": -0.64, "hydrogen_bonds_accepted": 0, "angle_from_the_leaving_atom": 84}, {"atoms": "Si2–F3", "group": "F", "length_ang": 1.663, "bond_order": 0.55, "charge": -0.63, "hydrogen_bonds_accepted": 0, "angle_from_the_leaving_atom": 173}, {"atoms": "Si2–N4", "group": "NH(Si)", "length_ang": 1.762, "bond_order": 0.7, "charge": -1.18, "hydrogen_bonds_accepted": 0, "angle_from_the_leaving_atom": 85}, {"atoms": "Si2–F9", "group": "F", "length_ang": 1.697, "bond_order": 0.49, "charge": -0.61, "hydrogen_bonds_accepted": 1, "angle_from_the_leaving_atom": 84}, {"atoms": "Si2–O12", "group": "OH", "length_ang": 1.756, "bond_order": 0.57, "charge": -0.8, "hydrogen_bonds_accepted": 1, "angle_from_the_leaving_atom": 77}], "other_changing_bonds": [{"atoms": "F10–H24", "length_ang": 1.049, "bond_order": 0.5}, {"atoms": "O12–H24", "length_ang": 1.328, "bond_order": 0.31}]}, {"point": "the products' complex", "molecules": "Si₃H₁₀N₃OF₄⁻ + 2 H₂O", "free_energy_at_25_C_kJ_per_mol": {"ωB97M-V": -67.3, "PBE0-D3(BJ)": -50.8, "r²SCAN-D4": -73.1, "LC-ωPBE-D3(BJ)": -55.9, "ωB97M-V in C-PCM": -63.3}, "energy_without_thermal_terms_by_ωB97M-V_kJ_per_mol": -170.1, "centre": "Si2", "centre's_charge": 1.95, "centre's_neighbours": [{"atoms": "Si2–N8", "group": "NH₂(Si), which leaves", "length_ang": 3.847, "bond_order": 0, "charge": -1.03, "hydrogen_bonds_accepted": 1}, {"atoms": "Si2–F1", "group": "F", "length_ang": 1.712, "bond_order": 0.5, "charge": -0.66, "hydrogen_bonds_accepted": 0}, {"atoms": "Si2–F3", "group": "F", "length_ang": 1.718, "bond_order": 0.48, "charge": -0.63, "hydrogen_bonds_accepted": 0}, {"atoms": "Si2–N4", "group": "NH₂(Si)", "length_ang": 1.994, "bond_order": 0.4, "charge": -0.94, "hydrogen_bonds_accepted": 0}, {"atoms": "Si2–F9", "group": "F", "length_ang": 1.717, "bond_order": 0.48, "charge": -0.63, "hydrogen_bonds_accepted": 1}, {"atoms": "Si2–F10", "group": "F", "length_ang": 1.694, "bond_order": 0.53, "charge": -0.65, "hydrogen_bonds_accepted": 0}, {"atoms": "Si2–O13", "group": "OH", "length_ang": 1.731, "bond_order": 0.59, "charge": -0.92, "hydrogen_bonds_accepted": 1}]}], "barrier": {"at_25_C_kJ_per_mol": {"ωB97M-V": 68.7, "PBE0-D3(BJ)": 75.7, "r²SCAN-D4": 60.9, "LC-ωPBE-D3(BJ)": 76.7, "ωB97M-V in C-PCM": 66.2}, "range_over_the_methods_kJ_per_mol": 15.8, "that_range_as_percent_of_ωB97M-V's_barrier": 23, "by_ωB97M-V_it_runs": "from the separate reactants to saddle 2", "its_parts_by_ωB97M-V_kJ_per_mol": {"energy_in_a_vacuum": -41.1, "the_continuum": 24.1, "zero_point_energy": 15.6, "thermal_enthalpy": -8.1, "minus_T_times_entropy": 78.1}, "the_same_rise_by_the_structures'_B3LYP-D4_kJ_per_mol": 84.2}, "rates": [{"celsius": 25, "barrier_by_ωB97M-V_kJ_per_mol": 68.7, "log10_of_the_rate_per_second_with_1_mol_per_L_of_etchant": {"ωB97M-V": 0.8, "PBE0-D3(BJ)": -0.5, "r²SCAN-D4": 2.1, "LC-ωPBE-D3(BJ)": -0.6, "ωB97M-V in C-PCM": 1.2}, "log10_of_the_dilute_rate_constant_from_the_separate_reactants_by_ωB97M-V_L_per_mol_s": 0.8}, {"celsius": 80, "barrier_by_ωB97M-V_kJ_per_mol": 82.0, "log10_of_the_rate_per_second_with_1_mol_per_L_of_etchant": {"ωB97M-V": 0.7, "PBE0-D3(BJ)": -0.3, "r²SCAN-D4": 1.9, "LC-ωPBE-D3(BJ)": -0.4, "ωB97M-V in C-PCM": 1.1}}], "another_path": {"mechanism": "associative: the centre takes a new group, and the bond breaks afterwards", "points": ["the reactants' complex", "saddle 1", "intermediate 1", {"point": "saddle 4", "what": "Between the two ends of its descents, Si2–F10 forms and H22 moves from F10 to N8.", "unstable_mode_per_cm": "115i", "that_mode_mostly_changes": ["Si2–F10", "F10–H22"], "free_energy_at_25_C_kJ_per_mol": {"ωB97M-V": 70.6, "PBE0-D3(BJ)": 78.0, "r²SCAN-D4": 65.5, "LC-ωPBE-D3(BJ)": 75.5, "ωB97M-V in C-PCM": 71.5}, "energy_without_thermal_terms_by_ωB97M-V_kJ_per_mol": -16.8, "centre": "Si2", "centre's_charge": 1.93, "centre's_neighbours": [{"atoms": "Si2–N8", "group": "NH₂(Si), which leaves", "length_ang": 1.877, "bond_order": 0.51, "charge": -0.99, "hydrogen_bonds_accepted": 0}, {"atoms": "Si2–F1", "group": "F", "length_ang": 1.69, "bond_order": 0.51, "charge": -0.62, "hydrogen_bonds_accepted": 0, "angle_from_the_leaving_atom": 85}, {"atoms": "Si2–F3", "group": "F", "length_ang": 1.682, "bond_order": 0.53, "charge": -0.6, "hydrogen_bonds_accepted": 1, "angle_from_the_leaving_atom": 88}, {"atoms": "Si2–N4", "group": "NH(Si)", "length_ang": 1.744, "bond_order": 0.7, "charge": -1.2, "hydrogen_bonds_accepted": 1, "angle_from_the_leaving_atom": 102}, {"atoms": "Si2–F9", "group": "F", "length_ang": 1.658, "bond_order": 0.59, "charge": -0.6, "hydrogen_bonds_accepted": 0, "angle_from_the_leaving_atom": 151}, {"atoms": "Si2–F10", "group": "F", "length_ang": 2.742, "bond_order": 0.09, "charge": -0.82, "hydrogen_bonds_accepted": 1, "angle_from_the_leaving_atom": 62}], "other_changing_bonds": [{"atoms": "N8–H22", "length_ang": 1.079, "bond_order": 0.69}, {"atoms": "F10–H22", "length_ang": 1.524, "bond_order": 0.14}]}, {"point": "intermediate 3", "what": "an adduct", "molecules": "Si₃H₈N₃F₄⁻ + 3 H₂O", "free_energy_at_25_C_kJ_per_mol": {"ωB97M-V": -30.5, "PBE0-D3(BJ)": -17.3, "r²SCAN-D4": -33.5, "LC-ωPBE-D3(BJ)": -19.9, "ωB97M-V in C-PCM": -29.2}, "energy_without_thermal_terms_by_ωB97M-V_kJ_per_mol": -123.5, "centre": "Si2", "centre's_charge": 1.92, "centre's_neighbours": [{"atoms": "Si2–N8", "group": "NH₂(Si), which leaves", "length_ang": 2.01, "bond_order": 0.4, "charge": -0.95, "hydrogen_bonds_accepted": 0}, {"atoms": "Si2–F1", "group": "F", "length_ang": 1.697, "bond_order": 0.52, "charge": -0.65, "hydrogen_bonds_accepted": 0, "angle_from_the_leaving_atom": 172}, {"atoms": "Si2–F3", "group": "F", "length_ang": 1.744, "bond_order": 0.47, "charge": -0.61, "hydrogen_bonds_accepted": 1, "angle_from_the_leaving_atom": 84}, {"atoms": "Si2–N4", "group": "NH(Si)", "length_ang": 1.799, "bond_order": 0.62, "charge": -1.2, "hydrogen_bonds_accepted": 0, "angle_from_the_leaving_atom": 93}, {"atoms": "Si2–F9", "group": "F", "length_ang": 1.703, "bond_order": 0.5, "charge": -0.66, "hydrogen_bonds_accepted": 0, "angle_from_the_leaving_atom": 88}, {"atoms": "Si2–F10", "group": "F", "length_ang": 1.729, "bond_order": 0.46, "charge": -0.62, "hydrogen_bonds_accepted": 1, "angle_from_the_leaving_atom": 87}]}, {"point": "saddle 5", "what": "Between the two ends of its descents, Si2–N8 breaks.", "unstable_mode_per_cm": "82i", "that_mode_mostly_changes": ["Si2–N8"], "free_energy_at_25_C_kJ_per_mol": {"ωB97M-V": -14.7, "PBE0-D3(BJ)": -0.9, "r²SCAN-D4": -18.4, "LC-ωPBE-D3(BJ)": 0.8, "ωB97M-V in C-PCM": -13.5}, "energy_without_thermal_terms_by_ωB97M-V_kJ_per_mol": -106.0, "centre": "Si2", "centre's_charge": 1.97, "centre's_neighbours": [{"atoms": "Si2–N8", "group": "NH₂(Si), which leaves", "length_ang": 2.81, "bond_order": 0.09, "charge": -1.0, "hydrogen_bonds_accepted": 0}, {"atoms": "Si2–F1", "group": "F", "length_ang": 1.648, "bond_order": 0.57, "charge": -0.62, "hydrogen_bonds_accepted": 0, "angle_from_the_leaving_atom": 170}, {"atoms": "Si2–F3", "group": "F", "length_ang": 1.688, "bond_order": 0.54, "charge": -0.59, "hydrogen_bonds_accepted": 1, "angle_from_the_leaving_atom": 72}, {"atoms": "Si2–N4", "group": "NH(Si)", "length_ang": 1.748, "bond_order": 0.72, "charge": -1.19, "hydrogen_bonds_accepted": 0, "angle_from_the_leaving_atom": 83}, {"atoms": "Si2–F9", "group": "F", "length_ang": 1.688, "bond_order": 0.53, "charge": -0.64, "hydrogen_bonds_accepted": 0, "angle_from_the_leaving_atom": 86}, {"atoms": "Si2–F10", "group": "F", "length_ang": 1.702, "bond_order": 0.49, "charge": -0.61, "hydrogen_bonds_accepted": 1, "angle_from_the_leaving_atom": 82}]}, "the products' complex"], "barrier_at_25_C_kJ_per_mol": {"ωB97M-V": 70.6, "PBE0-D3(BJ)": 78.0, "r²SCAN-D4": 65.5, "LC-ωPBE-D3(BJ)": 75.5, "ωB97M-V in C-PCM": 71.5}}, "net_reaction": {"about": "That bond's reaction with the neutral reagent, between separate molecules in the continuum with no explicit water, each at 1 mol/L but for water, which is pure. Against eight measured equilibria, ωB97M-V's net reactions are 28 kJ/mol (109%) too favourable for the four in which HF replaces a borate's OH, and 6 (47%) off on average for the rest. Against the NBS tables (Wagman et al., J. Phys. Chem. Ref. Data 11, Suppl. 2, 1982), ωB97M-V in SMD hydrates a lone HF 14 kJ/mol (43%) too weakly, and a water 4 kJ/mol (16%) too strongly, which by itself makes the side with HF too high.", "smiles": "F + F[Si]1(F)N[SiH2]N[SiH2]N1 >> N[SiH2]N[SiH2]N[Si](F)(F)F", "free_energy_at_25_C_kJ_per_mol": {"ωB97M-V": -41.8, "PBE0-D3(BJ)": -37.8, "r²SCAN-D4": -48.6, "LC-ωPBE-D3(BJ)": -34.9, "CCSD(T)": -40.2, "ωB97M-V in C-PCM": -42.2}, "energy_without_thermal_terms_by_ωB97M-V_kJ_per_mol": -81.9}, "other_saddles_or_held_points": {"about": "These are the structures' own B3LYP-D4 energies, with no thermal terms, above the reactants' complex. None is on the paths above.", "list": [{"between": ["the products' complex", "an adduct"], "is_a_saddle": true, "energy_kJ_per_mol": -10.7, "changing_bonds_ang": ["Si–N 2.53"]}, {"between": ["intermediate 2", "an adduct"], "is_a_saddle": true, "energy_kJ_per_mol": -8.8, "changing_bonds_ang": ["F–H 1.26", "O–H 1.32", "O–H 1.11", "O–H 1.12"]}, {"between": ["intermediate 1", "an adduct"], "is_a_saddle": true, "energy_kJ_per_mol": 33.1, "changing_bonds_ang": ["Si–F 2.74", "N–H 1.08", "F–H 1.54"]}]}, "starts_in_the_search": 8805, "series": ["SiF₂ in a ring of NH and SiH₂, in which what changes is the ring's size", "SiF₂–NH in the ring SiF₂NH(SiH₂NH)₂ with each etchant"], "structures_ang": {"the separate cluster": ["F -2.039 1.115 1.892", "Si -0.765 0.181 1.550", "F -0.505 -0.470 3.004", "N 0.544 1.108 1.037", "Si 1.443 1.020 -0.452", "N 0.535 0.011 -1.515", "Si -0.592 -1.253 -1.204", "N -1.136 -1.027 0.433", "H 0.889 1.803 1.705", "H 1.594 2.366 -1.055", "H 2.806 0.498 -0.174", "H 0.693 0.199 -2.508", "H -0.015 -2.618 -1.315", "H -1.705 -1.165 -2.182", "H -1.747 -1.770 0.783"], "the reactants' complex": ["F -1.449 -2.460 0.490", "Si -0.800 -1.131 1.132", "F 0.626 -1.733 1.623", "N -1.644 -0.547 2.468", "Si -2.373 1.031 2.629", "N -1.501 2.102 1.595", "Si -0.744 1.779 0.078", "N -0.670 0.050 -0.057", "F -0.505 -1.023 -2.714", "F 0.907 -2.789 -2.372", "O 2.656 -1.972 -0.500", "O 1.099 1.161 -3.070", "O 2.962 0.712 -1.015", "H -1.721 -1.159 3.284", "H -3.815 0.958 2.275", "H -2.264 1.484 4.035", "H -1.386 3.053 1.953", "H -1.496 2.283 -1.098", "H 0.589 2.436 0.072", "H -0.604 -0.307 -1.024", "H 0.218 -1.945 -2.547", "H 2.157 -2.019 0.331", "H 2.026 -2.304 -1.183", "H 0.500 0.388 -2.995", "H 1.756 1.024 -2.351", "H 2.854 -0.249 -0.802", "H 2.619 1.179 -0.238"], "saddle 1": ["F 1.680 -2.046 1.389", "Si 1.174 -0.670 0.672", "F 1.122 -1.220 -0.845", "N 2.385 0.470 1.003", "Si 2.069 2.141 1.390", "N 0.490 2.282 2.092", "Si -0.874 1.256 1.804", "N -0.363 -0.374 1.374", "F -1.115 0.910 -2.222", "F 0.373 1.273 -0.516", "O -2.322 -1.093 -0.661", "O -1.359 -3.222 -2.102", "O -0.434 -1.233 -3.901", "H 3.276 0.094 1.329", "H 2.271 3.033 0.226", "H 3.059 2.547 2.423", "H 0.470 2.766 2.990", "H -1.605 1.128 3.093", "H -1.832 1.788 0.814", "H -0.589 -1.059 2.101", "H -0.408 1.087 -1.422", "H -1.692 -0.920 0.077", "H -2.098 -0.388 -1.301", "H -0.620 -3.607 -1.608", "H -1.716 -2.511 -1.510", "H -0.630 -0.447 -3.355", "H -0.711 -1.985 -3.333"], "intermediate 1": ["F 2.313 -0.121 0.937", "Si 0.725 -0.700 0.631", "F 1.361 -1.710 -0.499", "N 0.441 -1.178 2.269", "Si -1.124 -0.884 2.950", "N -1.784 0.577 2.277", "Si -1.473 1.315 0.740", "N 0.123 0.884 0.165", "F -0.857 -1.359 0.196", "F 2.197 0.434 -3.393", "O -1.490 -1.517 -2.454", "O 3.779 1.002 -1.168", "O -0.031 0.776 -2.618", "H 1.216 -0.994 2.906", "H -2.039 -2.036 2.736", "H -0.973 -0.713 4.418", "H -2.562 0.986 2.800", "H -2.488 0.940 -0.276", "H -1.521 2.792 0.890", "H 0.030 0.887 -1.623", "H 0.807 1.625 0.328", "H -2.444 -1.392 -2.575", "H -1.357 -1.537 -1.482", "H 3.236 0.789 -1.953", "H 3.289 0.611 -0.419", "H -0.581 -0.043 -2.719", "H 1.207 0.567 -3.063"], "saddle 2": ["F 0.649 0.242 1.187", "Si -0.453 1.018 0.111", "F -1.057 2.000 -1.109", "N -0.108 -0.278 -1.067", "Si 0.015 -1.927 -0.551", "N -1.179 -2.251 0.665", "Si -1.992 -1.127 1.683", "N -1.988 0.420 0.844", "F -0.261 2.388 1.055", "F -3.736 0.207 -0.914", "O 2.252 0.095 -2.558", "O 1.800 2.148 -0.720", "O 3.097 1.344 1.691", "H 1.982 0.280 -3.470", "H -0.233 -2.811 -1.720", "H 1.385 -2.220 -0.060", "H -1.351 -3.236 0.875", "H -1.372 -0.980 3.026", "H -3.395 -1.561 1.898", "H -2.979 0.305 -0.188", "H -2.390 1.143 1.452", "H 1.403 -0.087 -2.070", "H 2.132 1.562 -1.432", "H 2.405 1.989 0.031", "H -0.705 -0.178 -1.890", "H 3.806 0.696 1.560", "H 2.271 0.821 1.671"], "intermediate 2": ["F 2.185 1.010 -1.256", "Si 0.895 -0.087 -1.065", "F 1.300 -0.788 -2.573", "N 0.433 0.629 0.507", "Si -0.254 -0.121 1.874", "N 0.880 -1.381 2.270", "Si 2.408 -1.364 1.508", "N 2.194 -1.387 -0.283", "F -0.294 -1.324 -0.868", "F -1.306 2.921 -1.196", "O -3.018 -0.776 -1.031", "O -0.256 0.976 -1.982", "O -3.253 1.763 0.154", "H 0.691 1.607 0.622", "H -0.368 0.903 2.950", "H -1.593 -0.742 1.723", "H 0.625 -2.180 2.851", "H 3.162 -2.579 1.893", "H 3.223 -0.158 1.760", "H 1.903 -2.319 -0.596", "H 3.093 -1.217 -0.749", "H -3.128 0.107 -0.614", "H -2.058 -0.949 -0.979", "H -0.080 1.049 -2.932", "H -0.744 1.936 -1.584", "H -4.085 2.207 -0.065", "H -2.554 2.265 -0.339"], "saddle 3": ["F 2.561 0.473 1.586", "Si 1.661 -0.684 0.734", "F 2.667 -1.962 1.081", "N 0.486 -0.795 2.042", "Si -1.184 -1.148 2.013", "N -1.976 0.118 1.096", "Si -1.181 1.642 0.869", "N 0.268 1.359 -0.050", "F 0.638 -1.550 -0.307", "F 1.858 -0.202 -3.000", "O -1.799 -1.096 -1.578", "O 2.512 -0.174 -0.715", "O -0.702 0.834 -3.299", "H 0.809 -0.371 2.910", "H -1.524 -2.454 1.398", "H -1.679 -1.163 3.417", "H -2.997 0.151 1.127", "H -2.168 2.533 0.207", "H -0.728 2.292 2.125", "H 0.128 1.164 -1.043", "H 0.974 2.092 0.029", "H -2.022 -0.640 -0.736", "H -0.917 -1.457 -1.372", "H 2.125 -0.200 -1.985", "H 3.155 0.533 -0.560", "H -1.187 0.197 -2.728", "H 0.221 0.510 -3.263"], "the products' complex": ["F 0.829 -2.909 1.218", "Si 0.040 -1.905 0.077", "F -0.887 -1.233 1.357", "N 1.462 -0.573 0.503", "Si 1.076 0.738 1.677", "N -0.228 1.723 1.175", "Si -1.945 1.584 1.374", "N -2.768 0.724 0.111", "F 1.085 -2.514 -1.141", "F -1.109 -3.117 -0.204", "O 2.630 -0.917 -2.818", "O 0.652 1.043 -2.460", "O -0.649 -0.806 -1.069", "H 0.146 0.366 -1.921", "H 0.848 0.084 2.977", "H 2.290 1.585 1.727", "H 0.063 2.560 0.666", "H -2.442 2.983 1.378", "H -2.220 0.913 2.662", "H -3.271 1.273 -0.585", "H 2.165 -1.578 -2.268", "H 0.881 1.742 -1.829", "H 1.778 -0.157 -0.379", "H -1.399 -0.288 -0.694", "H 2.272 -1.103 0.848", "H -3.333 -0.081 0.381", "H 2.033 -0.137 -2.763"], "saddle 4": ["F -2.308 -0.900 -1.094", "Si -1.647 0.425 -0.280", "F -1.031 1.974 -0.062", "N -1.348 -0.292 1.282", "Si -1.022 -1.989 1.457", "N 0.122 -2.401 0.223", "Si 0.412 -1.707 -1.320", "N -0.068 0.012 -1.209", "F -3.166 1.086 -0.222", "F -1.464 1.235 -2.893", "O 1.127 3.413 -1.246", "O 2.446 1.244 -0.062", "O 1.087 0.896 2.260", "H 0.250 0.480 1.935", "H -2.259 -2.809 1.370", "H -0.412 -2.249 2.785", "H 0.708 -3.210 0.443", "H 1.859 -1.760 -1.622", "H -0.338 -2.301 -2.446", "H 1.448 0.268 2.904", "H 0.258 3.083 -0.960", "H -0.399 0.449 -2.137", "H 3.142 0.585 -0.191", "H 0.728 0.576 -0.867", "H 1.734 2.720 -0.912", "H -1.921 0.102 2.033", "H 2.060 1.071 0.834"], "intermediate 3": ["F -3.074 -0.820 -0.727", "Si -1.475 -0.957 -0.176", "F -1.045 -1.586 -1.744", "N -1.817 -0.301 1.464", "Si -1.238 1.114 2.209", "N 0.487 0.897 2.193", "Si 1.092 -0.657 1.816", "N 0.483 -1.194 0.212", "F -1.713 -2.560 0.349", "F -1.067 0.615 -0.766", "O 0.986 2.380 -0.843", "O 0.497 -0.655 -3.722", "O 2.407 0.170 -1.851", "H -2.484 -0.851 2.000", "H -1.542 2.418 1.559", "H -1.801 1.184 3.588", "H 1.141 1.666 2.334", "H 2.570 -0.589 1.742", "H 0.688 -1.729 2.750", "H 1.033 -0.744 -0.536", "H 0.208 1.788 -0.761", "H 1.254 2.547 0.073", "H 1.792 -0.089 -2.573", "H -0.135 -0.951 -3.028", "H 0.063 0.095 -4.156", "H 0.663 -2.198 0.098", "H 2.027 1.007 -1.505"], "saddle 5": ["F -3.514 -0.623 -0.811", "Si -1.971 -0.816 -0.264", "F -1.305 -1.430 -1.688", "N -1.960 -0.271 1.396", "Si -1.221 1.090 2.126", "N 0.516 0.913 2.000", "Si 1.252 -0.639 1.741", "N 0.773 -1.218 0.187", "F -2.164 -2.417 0.233", "F -1.428 0.710 -0.784", "O 0.902 2.224 -0.594", "O 0.768 -0.884 -3.407", "O 2.699 0.703 -2.120", "H -2.240 -0.992 2.060", "H -1.611 2.385 1.519", "H -1.634 1.114 3.556", "H 1.078 1.570 2.547", "H 2.712 -0.421 1.921", "H 0.815 -1.688 2.698", "H 1.146 -0.745 -0.635", "H 0.081 1.826 -0.937", "H 0.920 1.871 0.324", "H 2.054 0.138 -2.599", "H 0.020 -1.030 -2.790", "H 0.379 -0.417 -4.161", "H 0.802 -2.226 0.038", "H 2.131 1.273 -1.556"]}, "run_times": ["search by a learned potential (OrbMol-v2) plus a model of solvation (27 atoms): 1,028 s on 32 vCPUs (AMD EPYC).", "convergence of saddles, with the descents to their ends, by B3LYP-D4 in C-PCM water, in PySCF, 8 runs (27 atoms): 536 to 1,011 s each on 16 vCPUs (AMD EPYC, Intel Xeon).", "relaxation of the lowest candidates by B3LYP-D4 in C-PCM water, in PySCF, 5 runs (27 atoms): 286 to 607 s each on 16 vCPUs (AMD EPYC, Intel Xeon).", "vibrations by B3LYP-D4 in C-PCM water, in PySCF, 10 runs (27 atoms): 539 to 785 s each on 32 vCPUs (AMD EPYC, Intel Xeon).", "def2-TZVPD single points in PySCF, in four functionals in SMD water, and in ωB97M-V also in C-PCM and a vacuum, 11 runs (27 atoms): 509 to 825 s each on 8 vCPUs (AMD EPYC, Intel Xeon).", "search by a learned potential (OrbMol-v2) plus a model of solvation, 3 runs (12 to 17 atoms): 123 to 333 s each on 16 vCPUs (AMD EPYC).", "relaxation of the lowest candidates by B3LYP-D4 in C-PCM water, in PySCF, 2 runs (15 to 17 atoms): 96 to 250 s each on 8 vCPUs (AMD EPYC).", "vibrations by B3LYP-D4 in C-PCM water, in PySCF, 2 runs (15 to 17 atoms): 188 to 343 s each on 16 vCPUs (Intel Xeon).", "relaxation of the lowest candidates by B3LYP-D4 in C-PCM water, in PySCF, 2 runs (2 to 12 atoms): 12 to 105 s each on 4 vCPUs (AMD EPYC).", "vibrations by B3LYP-D4 in C-PCM water, in PySCF, 2 runs (2 to 12 atoms): 7 to 189 s each on 4 vCPUs (AMD EPYC).", "search by a learned potential (OrbMol-v2) plus a model of solvation (2 atoms): 11 s on 4 vCPUs (AMD EPYC).", "def2-TZVPD single points in PySCF, in four functionals in SMD water, and in ωB97M-V also in C-PCM and a vacuum, 4 runs (2 to 17 atoms): 11 to 295 s each on 4 vCPUs (AMD EPYC, Intel Xeon)."]}